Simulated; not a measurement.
{"material": "amorphous In₆₄Zn₂₂Sn₁₄ oxide", "nominal_atomic_percent": {"In": 26.02, "O": 59.35, "Sn": 5.69, "Zn": 8.94}, "how_its_cells_were_made": "The learned potential PET-MAD-S 1.6 cooled 6 melts of about 100 atoms (starting temperature 3200 to 3400 K) at 70 to 230 K/ps, with its pressure corrected to DFT's, to 45% of their starting temperature, and then to 300 K in a few ps. VASP, in r²SCAN+rVV10 without spin, then relaxed each glass's atoms and volume at 0 K. Springs kept the hot anions from pairing. So fast a quench leaves more disorder than a real glass has, and the composition may really crystallise or unmix.", "cell": "Number 6 of 6. One cell's values scatter about the glass's.", "atoms_in_the_cell": {"In": 26, "O": 58, "Sn": 5, "Zn": 9}, "structure": {"method": "A learned potential's quench, last relaxed in r²SCAN+rVV10 by our DFT code.", "cubic_cell_side_angstrom": 10.845, "positions_angstrom": {"In": [[8.82, 3.11, 4.72], [3.35, 7.24, 5.0], [4.9, 10.68, 4.25], [10.65, 1.49, 10.35], [8.43, 9.74, 8.8], [0.6, 5.78, 5.6], [8.33, 10.8, 5.59], [2.51, 10.41, 1.66], [4.76, 2.45, 2.04], [2.16, 4.48, 2.68], [9.37, 5.69, 2.65], [7.24, 6.51, 10.27], [5.16, 5.41, 7.78], [8.09, 6.24, 5.61], [1.41, 9.72, 9.5], [6.21, 4.91, 3.42], [6.0, 2.42, 6.09], [6.54, 10.39, 1.22], [4.82, 8.73, 9.97], [0.47, 9.11, 3.9], [6.38, 3.09, 10.39], [2.39, 6.59, 8.69], [8.4, 3.02, 8.24], [10.17, 6.69, 8.52], [2.82, 2.57, 10.2], [10.19, 4.45, 10.75]], "O": [[6.73, 4.77, 9.12], [6.44, 2.14, 8.34], [4.48, 9.93, 8.16], [4.8, 6.52, 3.62], [4.45, 3.76, 6.67], [7.11, 4.33, 5.37], [2.92, 8.74, 3.11], [3.19, 3.56, 1.15], [1.79, 0.35, 8.04], [6.66, 0.88, 4.67], [5.52, 7.08, 0.63], [9.87, 4.93, 4.65], [3.9, 0.71, 2.69], [1.87, 0.69, 10.79], [0.63, 6.2, 10.19], [1.02, 8.96, 0.65], [8.33, 9.44, 1.57], [0.39, 5.06, 1.76], [7.15, 9.67, 7.04], [10.04, 10.39, 10.05], [6.25, 6.75, 6.3], [1.3, 7.68, 5.21], [8.59, 2.77, 10.4], [10.29, 1.99, 8.18], [10.11, 1.43, 4.84], [10.66, 7.5, 2.59], [6.66, 1.6, 1.39], [9.76, 10.35, 7.13], [9.23, 9.25, 4.5], [1.92, 2.67, 3.67], [3.78, 6.99, 7.08], [4.45, 9.61, 0.94], [2.92, 6.37, 1.6], [5.77, 4.29, 1.27], [4.32, 9.15, 5.57], [8.13, 3.81, 2.87], [7.71, 6.61, 3.55], [0.57, 10.64, 2.53], [4.03, 1.24, 5.74], [8.64, 7.76, 9.38], [8.13, 2.1, 6.4], [2.87, 8.15, 9.93], [4.75, 3.38, 3.94], [9.75, 7.03, 6.47], [8.71, 5.7, 0.65], [3.7, 5.01, 9.41], [4.68, 1.8, 10.35], [9.61, 4.67, 8.62], [6.64, 10.15, 9.96], [10.31, 2.19, 1.5], [1.26, 10.32, 5.58], [0.79, 8.19, 8.21], [6.0, 9.21, 3.03], [0.94, 3.28, 9.94], [2.44, 5.12, 4.71], [1.12, 5.45, 7.54], [5.85, 7.4, 8.8], [1.45, 2.73, 6.47]], "Sn": [[4.55, 7.91, 2.21], [3.09, 3.08, 5.3], [5.54, 8.47, 7.06], [0.37, 0.97, 6.66], [1.1, 7.03, 1.09]], "Zn": [[4.25, 5.32, 0.41], [3.1, 10.56, 6.72], [8.42, 2.37, 1.6], [10.12, 9.75, 1.14], [0.61, 3.67, 8.02], [7.94, 8.55, 3.24], [0.38, 1.61, 3.17], [5.49, 0.59, 8.91], [0.06, 8.81, 6.54]]}}, "density": {"method": "The volume that VASP's r²SCAN+rVV10 gave after the learned potential's quench.", "known_error": "It was 4% from the measured density (root mean square) in 45 oxide glasses and dense films.", "g_per_cm3": 6.63}, "thermal_conductivity": {"method": "Calculated by the harmonic theory of Allen and Feldman, in r²SCAN+rVV10 without spin, by our plane-wave PAW DFT code. That relaxed the cell's atoms again at its volume, to 0.003 eV/Å, and found its force constants by perturbation theory, at 500 eV and Γ. They were interpolated to 4×4×4 wavevectors, with the long-ranged forces of the Born charges. A mode's diffusivity sums its couplings to the others by the heat flux, and we gave that sum's delta function a Gaussian's standard deviation of 0.98 meV, which is four spacings of the lower half of the modes. The modes have Bose–Einstein statistics, and the structure is frozen at every temperature. Anharmonicity, the long free paths of sound waves, any electrons' heat and a film's interfaces are left out.", "known_error": "It usually reads low, and it failed its check on films. For about 55 bulk oxide glasses at room temperature, it gave a median 0.8 of the measured value, and 0.65 to 1.1 for eight in ten. About a quarter of those were measured as diffusivities, which we multiplied by our own heat capacities. For 19 oxide and nitride films the median was 0.8 too, but that range was 0.5 to 1.6, and it predicted the changes between one laboratory's films no better than assuming none. In–Zn and In–Ga–Zn oxides read 0.45 to 0.75, and no oxide of Hf or Zr could be checked. Other temperatures are nearly unchecked, and the cold values can be much lower still, as Si₃N₄'s was at 100 K.", "at_300_k_w_per_m_k": 0.824, "along_x_y_and_z_at_300_k_w_per_m_k": [0.847, 0.798, 0.825], "by_temperature_w_per_m_k": {"100 K": 0.465, "150 K": 0.611, "200 K": 0.71, "250 K": 0.777, "300 K": 0.824, "400 K": 0.879, "500 K": 0.908, "600 K": 0.926}}, "dielectric_response": {"method": "Perturbation theory in r²SCAN+rVV10 by our DFT code, on a shifted 2×2×2 mesh, with the ions' part from the harmonic modes at Γ. One soft mode can dominate that part in a cell.", "known_error": "These weren't themselves checked against measurements. In 356 oxide cells both constants were a median 2% above those of a method in VASP, whose static constant erred by about 25% against measured oxides. That one was 1.6 to 1.8 times too high for five of nine films with much La or Zr, and only 0.4 to 0.6 of the four highest measured constants, those of Nb₂O₅, SrTa₂O₆, LaLuO₃ and a bismuth borate.", "electronic_dielectric_constant": 4.49, "static_dielectric_constant": 15.5, "mean_born_charges_e": {"In": 3.26, "O": -2.14, "Sn": 4.01, "Zn": 2.16}}, "notes_on_the_results": {"remarks": ["3 of the 6 melts showed Bragg peaks at first, and ended amorphous only when cooled again, faster."]}, "run_times": ["r²SCAN+rVV10 relaxation, perturbation theory with a field and Allen–Feldman sums in our DFT code (98 atoms): 635 s on 16 vCPUs (AMD EPYC)."]}